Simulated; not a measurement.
{"formula": "Rh4AgIn5", "space_group": "P4/mmm", "property": "relaxed structure and formation energy", "method": {"name": "r²SCAN", "program": "dft", "known_error": "On alloys and other crystals with few anions or none in our tests, it missed measured formation enthalpies by 0.05 eV per atom and volumes by 1.5% on average. Its competing phases and elements may have used any of our builds. Put on one zero, their energies agreed within 0.13 meV per atom in nine of ten, but about one magnetic run in fifty ended in another state."}, "notes": ["A learned potential took the relaxation's first steps, and DFT finished it. No distortion of lower symmetry was looked for, except any that an order of spins or orbitals brings, so the crystal may be unstable against one.", "The hull is built from a list of measured and predicted phases of these elements, in the same method. Most of those were relaxed by a learned potential and then loosely by DFT, which in a few left the potential's cell as it was.", "In our tests the cohesive energies of 22 transition metals missed by 0.4 eV per atom on average, and a compound carries its elements' errors in proportion.", "The states at the Fermi level are averaged over about 0.1 eV.", "A label such as Rh1 counts that element's sites, in the structure's order.", "The formation energy is relative to fcc Rh, fcc Ag and tetragonal In.", "Our list of phases has no other structure of this formula, so none was compared."], "values": {"formation_energy_eV_per_atom": -0.398, "energy_above_hull_meV_per_atom": 58, "cohesive_energy_eV_per_atom": 4.06, "band_gap_eV": 0.0, "states_at_fermi_level_per_eV_per_atom": 0.36, "unenhanced_sommerfeld_coefficient_mJ_per_K2_per_mol_of_atoms": 0.86, "density_g_per_cm3": 10.6, "volume_Å3_per_atom": 17.14, "magnetic_order": "none", "dimensions_of_bonding": 3, "is_polar": false, "nearest_neighbours_Å": {"Rh–In": 2.77, "Ag–In": 2.99}, "neighbours": {"Rh1": "8 In (4 at 2.77 and 4 at 2.79 Å) and 4 Rh at 3.15 Å", "Rh2": "8 In (4 at 2.77 and 4 at 2.78 Å) and 4 Rh at 3.15 Å", "Ag": "8 In at 2.99 Å and 4 Ag at 3.15 Å [cuboctahedron]", "In1": "8 Rh at 2.77 Å and 4 In at 3.15 Å", "In2": "4 Rh at 2.77 Å, 4 Ag at 2.99 Å and 4 In at 3.15 Å", "In3": "8 Rh (4 at 2.78 and 4 at 2.79 Å) and 4 In at 3.15 Å"}, "shortest_distances_of_other_pairs_Å": {"Rh–Ag": 3.65}, "lowest_mixture_of_other_formulas": [{"formula": "Rh5In6", "space_group": "P-3m1", "share_of_atoms": 0.873, "formation_energy_eV_per_atom": -0.512, "structure_is_from": "our own calculations"}, {"formula": "Ag7In", "space_group": "Fm-3m", "share_of_atoms": 0.114, "formation_energy_eV_per_atom": -0.032, "structure_is_from": "Alexandria"}, {"formula": "RhIn3", "space_group": "P4_2/mnm", "share_of_atoms": 0.013, "formation_energy_eV_per_atom": -0.392, "structure_is_from": "the Materials Project"}], "energy_above_that_mixture_meV_per_atom": 58}, "structure": {"cell": {"a": 3.15, "c": 17.272}, "sites": [["Rh", "2g", 0, 0, 0.2111], ["Rh", "2g", 0, 0, 0.4044], ["Ag", "1a", 0, 0, 0], ["In", "1d", 0.5, 0.5, 0.5], ["In", "2h", 0.5, 0.5, 0.1156], ["In", "2h", 0.5, 0.5, 0.3079]], "relaxed_in": "r²SCAN", "before_relaxation": {"source": "a calculated one from the Alexandria database", "space_group": "P4/mmm", "cell": {"a": 3.154, "c": 17.765}, "sites": [["Rh", "2g", 0, 0, 0.2113], ["Rh", "2g", 0, 0, 0.4041], ["Ag", "1a", 0, 0, 0], ["In", "1d", 0.5, 0.5, 0.5], ["In", "2h", 0.5, 0.5, 0.1164], ["In", "2h", 0.5, 0.5, 0.3082]]}}, "notes_on_the_results": {"notes": ["No lower state came from starting with parallel or opposed spins."]}, "run_times": {"relaxation_and_ground_state": ["The learned potential PET-MAD, first guess at the structure, which DFT may not use (10 atoms): 12 s on 4 vCPUs (AMD EPYC).", "r²SCAN single point, 7 runs (10 atoms): from 10 s (256 k-points, light settings) to 25 s (256 k-points, spin-polarised, light settings) on 4 vCPUs (AMD EPYC), summing to 2.0 min.", "r²SCAN single point, 4 runs (20 atoms, 128 k-points, spin-polarised, light settings): 10 to 17 s each on 16 vCPUs (AMD EPYC), summing to 58 s.", "r²SCAN relaxation, 2 runs (10 atoms, 7 steps): 13 s (288 k-points) and 17 s (484 k-points) on 16 vCPUs (AMD EPYC).", "r²SCAN single point with band energies (10 atoms, 324 k-points, bands at 162 k-points): 11 s on 16 vCPUs (AMD EPYC).", "Together these used 35 vCPU-minutes."]}}